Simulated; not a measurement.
{"formula": "LaY3O6", "space_group": "Ia-3", "property": "electric field gradients and quadrupole couplings", "method": {"name": "r²SCAN", "program": "dft", "known_error": "In our tests on 74 crystals, 83 quadrupole couplings of various elements lay typically 10% from the measured ones, and within 25% four times in five, though small ones can be far off."}, "notes": ["The gradients are for atoms at rest. Vzz is the tensor's principal value of largest size. A coupling is the size of eQVzz/h, for the isotope's tabulated quadrupole moment Q (Stone, IAEA, INDC(NDS)-0833, 2021).", "The remaining notes are on the crystal's structure and ground state.", "The gap in r²SCAN is typically 20 to 30% too narrow, by our tests."], "values": {"sites": {"La": {"Vzz_1e21_V_per_m2": 25.9, "asymmetry": 0.0, "Vzz_axis": "along ⟨111⟩", "isotope": "139La", "quadrupole_coupling_size_MHz": 129, "highest_NQR_line_MHz": 27.7}, "Y": {"Vzz_1e21_V_per_m2": -4.96, "asymmetry": 0.35}, "O": {"Vzz_1e21_V_per_m2": -1.74, "asymmetry": 0.33, "isotope": "17O", "quadrupole_coupling_size_MHz": 1.08, "highest_NQR_line_MHz": 0.316}}}, "structure": {"cell": {"a": 10.801}, "sites": [["La", "8a", 0, 0, 0], ["Y", "24d", 0.2787, 0, 0.25], ["O", "48e", 0.1046, 0.1466, 0.6312]], "relaxed_in": "r²SCAN", "starting_structure": "an ordered model of a disordered alloy, made by putting other elements into a structure from the Materials Project or the Crystallography Open Database and relaxing it with the learned potential PET-OMat"}, "ground_state": {"method": "r²SCAN", "program": "dft", "energy_above_hull_meV_per_atom": 26, "magnetic_order": "none"}, "notes_on_the_results": {"notes": ["Among the atoms of La, Vzz lies along 4 different directions."]}, "run_times": {"this_property": ["r²SCAN single point with electric field gradients (40 atoms, 4×4×4 k-mesh): 13 s on 16 vCPUs (Intel Xeon)."]}}